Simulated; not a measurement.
{"formula": "C9H3Co2FO6", "space_group": "C2/c", "property": "altermagnetism and spin splitting", "method": {"name": "r²SCAN+rVV10", "program": "dft", "known_error": "Its classing of a given order agreed with a second analysis for all 137 antiferromagnets in our tests, so it is as sure as the calculated order and structure."}, "notes": ["These values belong to the calculated collinear order, which may well not be the real one, and another order would have others.", "The remaining notes are on the crystal's structure and ground state.", "Without a U, the gap in r²SCAN+rVV10 of a compound with moments on an open d shell can be several times too narrow.", "r²SCAN+rVV10 can choose the wrong magnetic order, or give one to a crystal that really has none."], "structure": {"cell": {"a": 10.492, "b": 18.817, "c": 5.024, "beta": 114.93}, "sites": [["Co", "8f", 0.1499, 0.0529, 0.1216], ["H", "4e", 0, 0.5384, 0.25], ["H", "8f", 0.1587, 0.2641, 0.1926], ["C", "4e", 0, 0.596, 0.25], ["C", "4e", 0, 0.7432, 0.25], ["C", "4e", 0, 0.8225, 0.25], ["C", "8f", 0.09, 0.2935, 1], ["C", "8f", 0.0937, 0.3673, 0.9946], ["C", "8f", 0.1968, 0.4098, 0.2409], ["O", "8f", 0.0717, 0.1471, 0.9903], ["O", "8f", 0.222, 0.3958, 0.4999], ["O", "8f", 0.2463, 0.0386, 0.8391], ["F", "4e", 0, 0.0109, 0.25]], "relaxed_in": "r²SCAN+rVV10", "starting_structure": "a measured one from the Crystallography Open Database"}, "values": {"is_altermagnet": false, "largest_spin_moment_within_a_sphere_μB": 2.53, "best_other_order_less_best_altermagnet_meV_per_magnetic_atom": -3.0}, "ground_state": {"method": "r²SCAN+rVV10", "program": "dft", "energy_above_hull_meV_per_atom": 171, "magnetic_order": "antiferromagnetic"}, "notes_on_the_results": {"notes": ["In the calculated order, spins are parallel out to 3.20 Å, and opposed in all of the Co–Co pairs at 3.48 Å and in all at 3.73 Å. The real crystal's pattern can be another.", "It isn't an altermagnet, since an inversion takes one spin's atoms to the other's, which makes the two spins' bands the same at every k-point. Of the orders that were searched, the best altermagnet lies 3 meV per Co higher. That compares the best order of each sort on the structure and k-points of the search's rougher runs, and so leaves out what each gains by relaxing."]}}